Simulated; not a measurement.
{"formula": "CdS", "space_group": "P6_3mc", "property": "a structure, formation energy and energy above competing phases from up to four learned potentials", "method": {"name": "a look by learned potentials, starting from the crystal as relaxed in r²SCAN+rVV10", "program": "UPET 0.3.1; MACE 0.3.16; ASE 3.30", "run_in": "the learned potential PET-MAD", "as_run": ["Learned potentials relaxed the crystal again, with its symmetry kept, so the structure and all values here come from their relaxations and not from DFT's. They give no moments and no gap. This is PET-MAD's structure."], "in_general": "Up to four learned potentials, and not DFT, relax the crystal, its elements and its likeliest competing phases: PET-MAD 1.6 and PET-OMATPES, which learned r²SCAN, and PET-OMat and MACE-MPA-0, which learned PBE. The first that suits it gives the values. None has dispersion or tells magnetic orders apart. For nine in ten dense, nonmagnetic crystals, volume was within 1% of r²SCAN's, and energy above competing phases within 25 meV per atom. ASE relaxes each structure, and our own scripts compare their energies. A gas is taken as a solid, with a fixed correction to r²SCAN's gas in the potentials that learned that functional."}, "notes": ["potential | learned from | space group | volume (Å³ per atom) | formation energy (eV per atom) | height above the lowest mixture (meV per atom) | height above the formula's lowest other listed structure (meV per atom)", "Fixed settings of the potentials' relaxations of a crystal and its competing phases, unless a run says otherwise: BFGS moves the atoms and the cell together, in steps of up to 0.15 Å, until the forces are under 0.003 eV/Å or ten energies in a row lie within 0.04 meV per atom. It stops after 300 steps, or fewer in a cell of over 20 atoms, and has then settled only if its energy moved by under 2 meV per atom in the last fifth of those steps."], "structure": {"cell": {"a": 4.146, "c": 6.731}, "sites": [["Cd", "2b", "1/3", "2/3", 0], ["S", "2b", "1/3", "2/3", 0.3773]], "relaxed_in": "r²SCAN+rVV10", "starting_structure": "a measured one from the Crystallography Open Database"}, "values": {"volume_in_a_learned_potential_at_its_own_relaxed_structure_in_Å³_per_atom": 25.35, "formation_energy_in_a_learned_potential_at_its_own_relaxed_structures_in_eV_per_atom": -0.804, "energy_above_competing_phases_in_a_learned_potential_at_its_own_relaxed_structures_in_meV_per_atom": -433}, "notes_on_the_results": {"notes": ["Learned potentials relaxed the crystal again, with its symmetry kept, so the structure and all values here come from their relaxations and not from DFT's. They give no moments and no gap. This is PET-MAD's structure.", "Relaxed CdS: space group P6_3mc, 4 atoms in the primitive cell, 25.35 Å³ per atom, 4.73 g/cm³", "{\"group\": \"P6_3mc\", \"cell\": {\"a\": 4.169, \"c\": 6.737}, \"sites\": [[\"Cd\", \"2b\", \"1/3\", \"2/3\", 0], [\"S\", \"2b\", \"1/3\", \"2/3\", 0.3791]]}", "Neighbours: Cd has 4 S (3 at 2.54 and 1 at 2.55 Å) [CdS₄ tetrahedron]. S has 4 Cd (3 at 2.54 and 1 at 2.55 Å).", "PET-MAD | r²SCAN | P6_3mc | 25.35 | −0.804 | −433 | −3", "PET-OMATPES | r²SCAN | P6_3mc | 25.52 | −0.785 | −414 | −1", "PET-OMat | PBE | P6_3mc | 26.18 | −0.635 | −373 | −1", "MACE-MPA-0 | PBE | P6_3mc | 26.32 | −0.642 | −388 | −2", "Each potential's energies are on its own scale. It relaxed the elements too, and the listed phases that were likeliest to compete: 2 compounds of other formulas and 2 other structures of this formula. In PET-MAD the energy above these competing phases is −433 meV per atom, which is the height above the mixture. The crystal lies within 5 meV per atom of the lowest other listed structure in that potential, which counts as a tie.", "In each potential, the lowest mixture is 50% Cd₂S (from the Materials Project, space group P3m1) and 50% CdS₂ (from the Materials Project, space group Pa-3), by atoms. In each potential, the formula's lowest other listed structure is CdS (space group P6_3mc).", "Relaxing the crystal took 10 steps in PET-MAD, 11 steps in PET-OMATPES (from PET-MAD's result), 4 steps in PET-OMat and 9 steps in MACE-MPA-0."]}, "run_times": {"this_calculation": ["The learned potentials MACE-MPA-0, PET-MAD, PET-OMat and PET-OMATPES, relaxation in each, 9 runs: from 17 s (4 atoms) to 1.9 min (32 atoms) on 4 vCPUs (AMD EPYC), summing to 5.3 min."]}}